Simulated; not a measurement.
{"subject": "3C-SiC with Al on 0.926% of the Si sites (4.5×10²⁰ cm⁻³)", "series": ["Dopants on 0.926% of the Si sites of 3C-SiC (4.5×10²⁰ cm⁻³)", "Al on Si in 3C-SiC"], "host": {"name": "3C-SiC", "space_group": "F-43m", "conventional_vectors_ang": {"a": [4.357, 0.0, 0.0], "b": [0.0, 0.0, 4.357], "c": [0.0, -4.357, 0.0]}, "about": "Its lattice was relaxed beforehand in our DFT code, with r²SCAN.", "conduction_edge_at": "X", "valence_edge_at": "Γ"}, "cell": {"about": "One neutral dopant in a periodic cell with the undoped lattice, so the dopants form an ordered array, all of them substitutional, with no pairs, clusters or compensating defects. It doesn't show whether so much can be dissolved, or how much of it would be active in a real sample. In particular, one neutral dopant can't form a negative DX centre by taking another's electron.", "formula": "Si107C108Al", "nearest_dopants_apart_ang": 13.1, "vectors_ang": [[13.07, 0.0, 0.0], [0.0, 13.07, 0.0], [0.0, 0.0, 13.07]]}, "structure": {"method": "r²SCAN in VASP 6.6.1 (our patched build), on a k-mesh of 3×3×3, through Γ, with our own optimiser. PBEsol first relaxed 6 starts with no symmetry in a cell of 64 atoms: the dopant on its site, with its neighbours moved out or in, with a bond broken in either of two ways, and shaken. r²SCAN then relaxed the lowest few there, each with the symmetry that it nearly had, and the best once more with no symmetry and a bond stretched. The lowest, and up to three others that might be lower at this concentration, were then relaxed in this cell. A form with less symmetry is taken only if it's lower by about 0.03 eV. In r²SCAN, a dopant whose valence differs from the replaced atom's began with a moment, and unless one is given lost it, or was lower without it. A hybrid's own relaxation, which wasn't run, might trap a carrier that this leaves free.", "site": "Si site, beside 4 C", "point_group": "-43m", "keeps_the_site's_symmetry": true, "dopant's_move_ang": 0.0, "bonds_ang": ["C 1.976", "C 1.976", "C 1.976", "C 1.976"], "the_replaced_atom's_bonds_ang": ["C 1.887", "C 1.887", "C 1.887", "C 1.887"], "atoms_near_the_dopant_ang": ["Al 0.000 0.000 0.000", "C 1.141 -1.141 -1.141", "C 1.141 1.141 1.141", "C -1.141 -1.141 1.141", "C -1.141 1.141 -1.141", "Si 0.013 2.179 2.179", "Si -0.013 2.179 -2.179", "Si -0.013 -2.179 2.179", "Si 0.013 -2.179 -2.179", "Si 2.179 0.013 2.179", "Si 2.179 -0.013 -2.179", "Si 2.179 2.179 0.013", "Si 2.179 -2.179 -0.013", "Si -2.179 -0.013 2.179", "Si -2.179 0.013 -2.179", "Si -2.179 2.179 -0.013", "Si -2.179 -2.179 0.013", "C 1.089 -1.089 3.267", "C 1.089 1.089 -3.267", "C 1.089 3.267 -1.089", "C 1.089 -3.267 1.089", "C 3.267 -1.089 1.089", "C 3.267 1.089 -1.089", "C -3.267 -1.089 -1.089", "C -3.267 1.089 1.089", "C -1.089 -1.089 -3.267", "C -1.089 1.089 3.267", "C -1.089 3.267 1.089", "C -1.089 -3.267 -1.089"]}, "lattice_strain": {"method": "r²SCAN in VASP 6.6.1 (our patched build): the doped cell's stress, less the undoped cell's and corrected for the plane waves' cutoff and the forces left on its atoms, over the host's stiffness. This is the strain that would free the cell, to first order, averaged over the dopant's orientations. It includes the free carriers' own effect. The bands below are at the undoped lattice, and the gap's further change is the undoped host's under this strain, in r²SCAN.", "known_error": "Against measured lattices, for 17 dopants in Si, Ge, diamond, GaAs, GaSb and two oxides, the median error in the strain over the dopants' density was 0.25 Å³, or 9%, with every sign right, which passed our check. In those oxides, Nb's in SrTiO₃ was 1% too large, and Sn's in In₂O₃ 37% too small. It has no layered host.", "mean_linear_strain_percent": 0.053, "linear_strain_over_the_dopants'_density_ang3": 1.18, "gap's_further_change_eV": 0.001}, "bands": {"method": "Each method is a self-consistent run in VASP 6.6.1 (our patched build) on the structure above, with a Gaussian smearing of 0.08 eV and no spin–orbit coupling. Our own script unfolds its orbitals by projecting them on the host's Bloch states. A doped cell's band edge is where most of the weight of the host's edge state has gone, so the dopant's own states may lie in the gap beyond it. Where the dopant splits degenerate states, an edge or valley is the mean of those that fold onto one k-point of the cell. Changes are from the same cell with no dopant, and an edge's own shift is against the mean potential at the cores of the host's atoms beyond the dopant's neighbours. A share on an atom is that of the weight within all the atoms' spheres. Carriers count as free where over half of their orbital (or 35%, if that gives a whole number of them) lies on the host's few states nearest the edge, or nearly all on its nearest dozen, and the edge itself holds some. Two filled orbitals that share one such state evenly count as one. The plane waves reach 430 eV, with the PAW files Al_GW, C_GW and Si_GW. The undoped host's Fermi surface for that many carriers comes from fine k-meshes of its primitive cell, in the same method, at 0 K, and gives the rigid bands' values. The unfolded band's shift and slope at 4 pairs of k-points then give the values with the dopant, and those with the same carriers in a uniform background in its place. Those points lie away from the array's Bragg planes, on HSE06's surface for the nearest of 0.5, 1, 2 or 3 carriers in the cell. An ordered array also slows an orbital just by mixing in the host's states that it folds nearby, as a random alloy wouldn't. So the slope is divided by that which the same mixture of up to 14 of the nearest would have in the rigid bands. The Fermi level and the edges keep the array's repulsion between those states, except among nearly level ones, whose mean is taken. The optical mass is ne²/ε₀ωp², with ωp unscreened, so a measured plasma edge lies lower by about √ε∞. It has no enhancement by phonons. None of these functionals has the carriers' dynamical screening, which narrows a real doped crystal's gap, and only the hybrid has part of their exchange. The array folds host states near the valence edge onto each other, and the dopant's self-consistent potential mixes them. The scattering potential is the root-mean-square matrix element between those that first become nearly level, about 0.05 eV from the edge and 0.48 Å⁻¹ apart, times the cell's volume. Where a second band is nearly level at the same wavevector, the mean includes the element with it too, which may be zero by symmetry. In the Born approximation the rate of scattering between them goes as its square. It isn't a mobility, and says nothing of scattering between other states. It's left out where the dopant mixes them strongly with further levels.", "known_error": "The masses missed our check against measured plasma energies: for 10 pairs of host and dopant, HSE06's median error was 32%, and the meta-GGAs' 19 to 34%. In HSE06, Mo in In₂O₃ got no mass, and counts as a miss. P in Ge was within 1%, Sn in In₂O₃ about 10% too light, C in GaAs 45% too heavy, and Nb in SrTiO₃ 65% too light. Two labs' masses for Al in ZnO themselves differ by a factor of 1.8. The rise of the absorption edge, or of the Fermi level over the valence edge, missed our check: for 10 donors in oxides and GaN, HSE06's was always above the measured one, by a median of 0.24 eV, or 82%, and the meta-GGAs' by 0.23 to 0.29 eV. It had the right order in 39 of the 41 pairs of one lab's samples that differ by over 0.05 eV. The gap's narrowing by carriers missed our check: for Si in β-Ga₂O₃ and Zn in GaAs, HSE06 gave only about 12% of that inferred from measurements, and the meta-GGAs about 5%. In our tests on F in ZnO and Al in Si, a cutoff of 620 eV with finer grids moved the meta-GGAs' change of gap, Fermi level and mass by at most 1%. For Al in 54 atoms of Si, a finer k-mesh moved HSE06's by 3%, 1% and under 1%. The array's shape matters. For 147 dopants in two shapes of cell, scaled to one concentration, r²SCAN's change of gap differed by a median of 0.012 eV (28% of it), and for one in ten by over 0.04 eV, or more than its own size. Between two shapes of cell, for 120 donors and acceptors in r²SCAN, the dopant's effect on the Fermi level differed by a median of 0.006 eV (2% of its depth), and for one in ten by over 0.04 eV (9%). Its effect on the mass differed by under 4% of the mass for nine in ten.", "r²SCAN, a meta-GGA": {"k_mesh": "4×4×4, shifted off Γ", "spin": "It was run without spin.", "outcome": "Each dopant gives 1 free hole to the host's valence band, or 4.5×10²⁰ cm⁻³.", "undoped_gap_eV": 1.72, "gap_change_eV": -0.022, "conduction_edge": {"shift_eV": 0.024, "weight_kept_percent": 100, "on_the_dopant_percent": 0.4}, "valence_edge": {"shift_eV": 0.047, "weight_kept_percent": 91, "on_the_dopant_percent": 1.2, "split_between": [{"shift_eV": -0.238, "weight_percent": 8}, {"shift_eV": 0.047, "weight_percent": 91}]}, "free_holes": {"with_the_dopant": {"fermi_level_below_the_valence_edge_eV": 0.057, "fermi_level_below_the_conduction_edge_eV": 1.754, "optical_mass_in_electron_masses": 0.715, "unscreened_plasma_energy_eV": 0.929}, "undoped_in_a_uniform_background": {"gap_change_eV": 0.011, "fermi_level_below_the_valence_edge_eV": 0.066, "optical_mass_in_electron_masses": 0.67, "unscreened_plasma_energy_eV": 0.96}, "undoped_with_rigid_bands": {"fermi_level_below_the_valence_edge_eV": 0.066, "optical_mass_in_electron_masses": 0.669, "unscreened_plasma_energy_eV": 0.961, "states_at_the_fermi_level_per_eV_cm3": 9.5e+21}, "rigid_bands'_change_with_spin_orbit_coupling": {"fermi_level's_depth_eV": 0.004, "optical_mass_percent": 2}}, "band_at_the_fermi_surface": {"slope_over_the_undoped_band's": 0.94, "at_each_pair_of_k_points": [0.94, 0.94, 0.94, 0.92], "with_only_the_seven_nearest_put_down_to_the_array": 0.92, "with_the_array's_own_slowing": 0.89, "weight_kept_percent": 82, "on_the_dopant_percent": 1.6, "mostly_in_its_shell": "p", "on_the_replaced_atom_when_undoped_percent": 0.3}, "scattering_potential_for_holes_eV_ang3": 51.0}, "TASK, a meta-GGA made for band gaps": {"k_mesh": "4×4×4, shifted off Γ", "spin": "It was run without spin.", "outcome": "Each dopant gives 1 free hole to the host's valence band, or 4.5×10²⁰ cm⁻³.", "undoped_gap_eV": 1.99, "gap_change_eV": -0.021, "conduction_edge": {"shift_eV": 0.025, "weight_kept_percent": 100, "on_the_dopant_percent": 0.4}, "valence_edge": {"shift_eV": 0.046, "weight_kept_percent": 92, "on_the_dopant_percent": 1.1}, "free_holes": {"with_the_dopant": {"fermi_level_below_the_valence_edge_eV": 0.059, "fermi_level_below_the_conduction_edge_eV": 2.028, "optical_mass_in_electron_masses": 0.676, "unscreened_plasma_energy_eV": 0.956}, "undoped_in_a_uniform_background": {"gap_change_eV": 0.012, "fermi_level_below_the_valence_edge_eV": 0.068, "optical_mass_in_electron_masses": 0.637, "unscreened_plasma_energy_eV": 0.985}, "undoped_with_rigid_bands": {"fermi_level_below_the_valence_edge_eV": 0.068, "optical_mass_in_electron_masses": 0.636, "unscreened_plasma_energy_eV": 0.986, "states_at_the_fermi_level_per_eV_cm3": 9.1e+21}}, "band_at_the_fermi_surface": {"slope_over_the_undoped_band's": 0.94, "at_each_pair_of_k_points": [0.94, 0.95, 0.95, 0.93], "with_only_the_seven_nearest_put_down_to_the_array": 0.93, "with_the_array's_own_slowing": 0.9, "weight_kept_percent": 83, "on_the_dopant_percent": 1.4, "mostly_in_its_shell": "p", "on_the_replaced_atom_when_undoped_percent": 0.2}, "scattering_potential_for_holes_eV_ang3": 51.0}, "LAK, a meta-GGA made for gaps and bonding": {"k_mesh": "4×4×4, shifted off Γ", "spin": "It was run without spin.", "outcome": "Each dopant gives 1 free hole to the host's valence band, or 4.5×10²⁰ cm⁻³.", "undoped_gap_eV": 2.135, "gap_change_eV": -0.026, "conduction_edge": {"shift_eV": 0.024, "weight_kept_percent": 100, "on_the_dopant_percent": 0.4}, "valence_edge": {"shift_eV": 0.05, "weight_kept_percent": 91, "on_the_dopant_percent": 1.4, "split_between": [{"shift_eV": -0.24, "weight_percent": 8}, {"shift_eV": 0.05, "weight_percent": 91}]}, "free_holes": {"with_the_dopant": {"fermi_level_below_the_valence_edge_eV": 0.058, "fermi_level_below_the_conduction_edge_eV": 2.166, "optical_mass_in_electron_masses": 0.723, "unscreened_plasma_energy_eV": 0.924}, "undoped_in_a_uniform_background": {"gap_change_eV": 0.012, "fermi_level_below_the_valence_edge_eV": 0.068, "optical_mass_in_electron_masses": 0.673, "unscreened_plasma_energy_eV": 0.958}, "undoped_with_rigid_bands": {"fermi_level_below_the_valence_edge_eV": 0.068, "optical_mass_in_electron_masses": 0.672, "unscreened_plasma_energy_eV": 0.959, "states_at_the_fermi_level_per_eV_cm3": 9.3e+21}}, "band_at_the_fermi_surface": {"slope_over_the_undoped_band's": 0.93, "at_each_pair_of_k_points": [0.93, 0.94, 0.94, 0.92], "with_only_the_seven_nearest_put_down_to_the_array": 0.91, "with_the_array's_own_slowing": 0.88, "weight_kept_percent": 81, "on_the_dopant_percent": 1.7, "mostly_in_its_shell": "p", "on_the_replaced_atom_when_undoped_percent": 0.3}, "scattering_potential_for_holes_eV_ang3": 54.0}, "no_result": {"HSE06": "It wasn't run in this cell."}, "agreement": "The methods agree on the number of free carriers. At the undoped lattice the gap narrows in r²SCAN, TASK and LAK. Against the rigid bands', the optical mass changes by no more than 8% in r²SCAN, TASK and LAK."}, "run_times": ["PBEsol relaxation of a doped cell in VASP, 6 runs (64 atoms): 125 to 283 s each on 8 vCPUs (AMD EPYC).", "r²SCAN relaxation of a doped cell in VASP (64 atoms): 523 s on 16 vCPUs (Intel Xeon).", "r²SCAN relaxation of a doped cell in VASP, 2 runs (64 to 216 atoms): 1,295 to 3,018 s each on 32 vCPUs (AMD EPYC).", "r²SCAN bands of the doped cell in VASP (216 atoms): 1,643 s on 32 vCPUs (AMD EPYC).", "r²SCAN stress of the doped cell in VASP (216 atoms): 1,408 s on 32 vCPUs (AMD EPYC).", "r²SCAN stress of the undoped cell in VASP (216 atoms): 1,620 s on 32 vCPUs (AMD EPYC).", "r²SCAN bands of the undoped cell in VASP (216 atoms): 1,839 s on 32 vCPUs (AMD EPYC).", "r²SCAN bands of the undoped cell with carriers in a uniform background in VASP (216 atoms): 1,178 s on 32 vCPUs (AMD EPYC).", "TASK bands of the doped cell in VASP (216 atoms): 1,191 s on 32 vCPUs (AMD EPYC).", "TASK bands of the undoped cell in VASP (216 atoms): 2,108 s on 32 vCPUs (AMD EPYC).", "TASK bands of the undoped cell with carriers in a uniform background in VASP (216 atoms): 1,546 s on 32 vCPUs (Intel Xeon).", "LAK bands of the doped cell in VASP (216 atoms): 1,575 s on 32 vCPUs (Intel Xeon).", "LAK bands of the undoped cell in VASP (216 atoms): 2,272 s on 32 vCPUs (AMD EPYC).", "LAK bands of the undoped cell with carriers in a uniform background in VASP (216 atoms): 1,795 s on 32 vCPUs (AMD EPYC)."]}